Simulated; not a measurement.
{"subject": "Diffusion of Zn along the Σ19 (116)[1-10] symmetric tilt boundary of Mo (bcc)", "series": ["Solutes and the host's own atoms diffusing along the Σ19 (116)[1-10] symmetric tilt boundary of Mo (bcc), in which the moving element changes", "Diffusion of Zn along grain boundaries of Mo (bcc), in which the boundary changes", "Diffusion of Zn along the Σ19 (116)[1-10] symmetric tilt boundary of metals, in which the host changes"], "method": "Plane-wave PAW r²SCAN, at a cutoff of 450 eV, with no spin–orbit coupling, zero-point energy, tunnelling or entropy. The periodic cell has 108 sites and one defect, 8.2 Å from its images. Its size is fixed, as are the atoms at its second boundary, 14.1 Å away. The perfect crystal's cell has 128 sites, and meshes that are about as dense. A learned potential proposed the defect's forms and the hops between them, some of several atoms at once, within about 4.5 Å of the boundary. An optimiser of ours then relaxed on r²SCAN's forces the forms that might be lowest, and the forms and saddles of the lowest routes, aiming at 0.03 eV/Å, on 6 k-points and with a Gaussian smearing of 0.25 eV. Those runs had no spin. It passed by those of the host's hops that the potential, corrected by the case's DFT results, put about 0.3 eV or more under their route's top. For some lesser hop it found only a path that stays under the route's top, and no saddle. Hops in which atoms pass from site to site in a ring round the cell were left out. Each relaxed hop was traced from end to end, in steps that move no atom by more than about 1 Å, so a short one may have no points but its ends and its top. No frequencies were calculated. Each energy is a single point on 32 k-points, with a search for lower electronic states, extrapolated from a smearing of 0.15 eV. There the program solves a few k-points and interpolates to the rest, and the search's trials take a coarser mesh. The other methods are such single points on r²SCAN's deciding structures, on 32 k-points, scaled to their own volume of Mo: PBEsol (300 eV, lengths × 0.9932) and RPBE (300 eV, lengths × 1.008). Lengths, charges and moments are r²SCAN's. A route is a chain of hops that carries Zn on without end, at least partly along the named direction, and its migration barrier is its highest point over that defect's lowest form. A guest and its vacancy or extra atom travel together, within about half the cell's width, so routes on which they part are left out. Each activation energy counts from the lowest state in its own cell, so where the boundary binds the mover it can have a higher one than the crystal and still carry more. An activation energy adds the cost of forming that defect from the lowest state of Zn in the same cell, with the host's atoms taken from or given to the perfect crystal.", "known_errors": "In random cases without a gap, a second search, twice as hard and on another potential, changed the easiest direction's value by 0.03 eV on average (2% of the mean value), and by over 0.1 eV in 4 of 32, and the other direction's by 0.02 eV on average (1% of the mean value), and by over 0.1 eV in 3 of 32. In tests, mostly of metals' grain boundaries, a new search in a cell of about twice the area changed the easiest direction's value by 0.15 eV on average (8% of the mean value), and by over 0.1 eV in 7 of 12, and the other direction's by 0.13 eV on average (6% of the mean value), and by over 0.1 eV in 3 of 11. One ordered boundary or interface at 0 K isn't a real one, which is more disordered and has many routes.", "lab_check": "This sort missed its lab check, of activation energies in metals. Differences between guests in one metal were off by 0.41 eV, or 148% of their measured size. Differences between metals' self-diffusion were off by 0.50 eV, or 54% of their measured size. Most guests' measurements are of the triple product, which includes segregation, and were compared with the route's top over the guest in the perfect crystal. The median of three of our higher-energy boundaries stood for a polycrystal. Each was taken in its easiest direction, though a real polycrystal needs the harder ones too.", "clean_boundary": {"method": "r²SCAN", "crystal": "bcc", "sigma": 19, "disorientation_deg": 26.53, "energy_J_m2": 2.155, "excess_volume_A": 0.3, "work_of_separation_J_m2": 4.65, "roomiest_hole_radius_A": 2.23, "roomiest_hole_radius_in_the_bulk_A": 1.76, "repeat_in_coincidence_cells": 1, "found_by": "A search of 2,052 trials on interatomic potentials, ranked by the learned PET-MAD, varied the grains' slide, the boundary's number of atoms and its repeat, at the crystal's composition. r²SCAN relaxed the lowest candidates, and this is the lowest of those that ended soundly, or the simplest that ties with it. Another form lies within 3% of its energy."}, "doubts": ["Some of these results are doubtful; see the notes after them."], "in_the_perfect_crystal": [{"defect": "Zn on a site", "searched": {"PET-MAD": {"starts": 5, "forms": 1}, "r²SCAN": {"forms": 1}}, "forms": [{"form": "A", "Zn": {"neighbours_A": {"Mo": [2.76, 2.76, 2.76, 2.76, 2.76, 2.76, 2.76, 2.76, 3.11, 3.11, 3.11, 3.11, 3.11, 3.11]}, "next_atom_beyond_those_A": 4.46, "Voronoi_volume_A3": 15.9, "from_the_nearest_Mo_site_A": 0.0, "Bader_charge_e": -0.15}, "over_the_lowest_form_eV": {"r²SCAN": 0.0}}], "lowest_form_over_the_lowest_state_of_Zn_here_eV": {"r²SCAN": 0.0, "PBEsol": 0.0, "RPBE": 0.0}}, {"defect": "Zn in place of Mo, with one Mo vacancy", "searched": {"PET-MAD": {"starts": 25, "forms": 5, "paths": 11}, "r²SCAN": {"forms": 3, "paths": 3}}, "forms": [{"form": "A", "Zn": {"neighbours_A": {"Mo": [2.72, 2.72, 2.72, 2.78, 2.79, 2.79, 2.9, 3.01, 3.01, 3.01, 3.2, 3.21, 3.21]}, "next_atom_beyond_those_A": 4.3, "Voronoi_volume_A3": 17.6, "from_the_nearest_Mo_site_A": 0.16, "Bader_charge_e": -0.15}, "emptiest_Mo_site_before_it_was_emptied": {"neighbours_A": {"Mo": [2.73, 2.73, 2.73, 2.73, 2.73, 2.73, 2.73, 2.73, 3.15, 3.15, 3.15, 3.15, 3.15, 3.15]}, "next_atom_beyond_those_A": 4.46, "Voronoi_volume_A3": 15.6}, "nearest_atom_to_that_site_now_A": 2.57, "Zn_to_that_A": 2.57, "over_the_lowest_form_eV": {"r²SCAN": 0.0}}, {"form": "B", "Zn": {"neighbours_A": {"Mo": [2.75, 2.75, 2.75, 2.75, 2.76, 2.76, 2.76, 2.76, 3.1, 3.1, 3.1, 3.1, 3.12]}, "next_atom_beyond_those_A": 4.43, "Voronoi_volume_A3": 16.2, "from_the_nearest_Mo_site_A": 0.01, "Bader_charge_e": -0.24}, "emptiest_Mo_site_before_it_was_emptied": {"neighbours_A": {"Mo": [2.73, 2.73, 2.73, 2.73, 2.73, 2.73, 2.73, 2.73, 3.15, 3.15, 3.15, 3.15, 3.15, 3.15]}, "next_atom_beyond_those_A": 4.46, "Voronoi_volume_A3": 15.6}, "nearest_atom_to_that_site_now_A": 2.71, "Zn_to_that_A": 3.14, "over_the_lowest_form_eV": {"r²SCAN": 0.38}}], "lowest_form_over_the_lowest_state_of_Zn_here_eV": {"r²SCAN": 2.88, "PBEsol": 2.82, "RPBE": 2.58}, "main_hops": [{"hop": 1, "between_forms": ["A", "A"], "atoms_that_move_A": [["Zn", 2.4]], "Zn_at_the_top": {"neighbours_A": {"Mo": [2.65, 2.65, 2.65, 2.65, 2.65, 2.65]}, "next_atom_beyond_those_A": 3.39, "Voronoi_volume_A3": 19.3, "Bader_charge_e": -0.09}, "top_over_its_two_ends_eV": {"r²SCAN": [0.5, 0.5]}, "top_over_the_lowest_form_eV": {"r²SCAN": 0.5}}, {"hop": 2, "between_forms": ["A", "B"], "atoms_that_move_A": [["Mo", 2.68]], "Mo_at_the_top": {"neighbours_A": {"Mo": [2.63, 2.63, 2.67, 2.69, 2.7], "Zn": [2.68]}, "next_atom_beyond_those_A": 3.25, "Voronoi_volume_A3": 19.2, "Bader_charge_e": 0.14}, "top_over_its_two_ends_eV": {"r²SCAN": [1.48, 1.1]}, "top_over_the_lowest_form_eV": {"r²SCAN": 1.48}}], "lowest_route_in_any_direction": {"hops_in_a_repeat": 5, "repeat_A": 2.74, "highest_hop": 2, "migration_barrier_eV": {"r²SCAN": 1.48, "PBEsol": 1.36, "RPBE": 1.33}}}, {"defect": "Zn as an interstitial, or on a site beside an interstitial Mo atom", "not_calculated": "The learned potential put this defect's forms, and any routes that it found, over 1 eV above another's."}], "at_the_boundary": [{"defect": "Zn on a site", "searched": {"PET-MAD": {"starts": 33, "forms": 17}, "r²SCAN": {"forms": 2}}, "forms": [{"form": "A", "Zn": {"height_A": 0.52, "neighbours_A": {"Mo": [2.58, 2.6, 2.61, 2.61, 2.61, 2.63, 2.63, 2.74, 2.76, 3.09, 3.09]}, "next_atom_beyond_those_A": 4.1, "Voronoi_volume_A3": 14.3, "from_the_nearest_Mo_site_A": 0.07, "Bader_charge_e": -0.46}, "over_the_lowest_form_eV": {"r²SCAN": 0.0}}], "lowest_form_over_the_lowest_state_of_Zn_here_eV": {"r²SCAN": 0.0, "PBEsol": 0.0, "RPBE": 0.0}}, {"defect": "Zn in place of Mo, with one Mo vacancy", "searched": {"PET-MAD": {"starts": 292, "forms": 289, "paths": 998}, "r²SCAN": {"forms": 41, "paths": 25, "further_tops_looked_at": 32}}, "forms": [{"form": "A", "Zn": {"height_A": 0.52, "neighbours_A": {"Mo": [2.58, 2.6, 2.62, 2.62, 2.62, 2.63, 2.64, 2.67, 2.69, 3.09, 3.09]}, "next_atom_beyond_those_A": 4.0, "Voronoi_volume_A3": 14.2, "from_the_nearest_Mo_site_A": 0.09, "Bader_charge_e": -0.42}, "emptiest_Mo_site_before_it_was_emptied": {"height_A": 0.49, "neighbours_A": {"Mo": [2.55, 2.56, 2.62, 2.63, 2.63, 2.65, 2.65, 2.83, 2.92, 3.11, 3.11]}, "next_atom_beyond_those_A": 4.13, "Voronoi_volume_A3": 14.7}, "nearest_atom_to_that_site_now_A": 2.37, "Zn_to_that_A": 4.46, "over_the_lowest_form_eV": {"r²SCAN": 0.0}}, {"form": "B", "Zn": {"height_A": 0.39, "neighbours_A": {"Mo": [2.52, 2.58, 2.6, 2.6, 2.61, 2.61, 2.78, 2.81, 2.95]}, "next_atom_beyond_those_A": 3.19, "Voronoi_volume_A3": 15.4, "from_the_nearest_Mo_site_A": 0.17, "Bader_charge_e": -0.43}, "emptiest_Mo_site_before_it_was_emptied": {"height_A": 0.89, "neighbours_A": {"Mo": [2.59, 2.62, 2.63, 2.63, 2.64, 2.64, 2.76, 2.81, 2.97, 3.21, 3.21]}, "next_atom_beyond_those_A": 3.73, "Voronoi_volume_A3": 15.7}, "nearest_atom_to_that_site_now_A": 2.24, "Zn_to_that_A": 2.48, "host_atoms_well_off_their_sites": 1, "over_the_lowest_form_eV": {"r²SCAN": 0.41}}, {"form": "C", "Zn": {"height_A": 0.67, "neighbours_A": {"Mo": [2.51, 2.58, 2.58, 2.6, 2.61, 2.62, 2.76, 2.79, 2.97, 3.17]}, "next_atom_beyond_those_A": 3.52, "Voronoi_volume_A3": 15.3, "from_the_nearest_Mo_site_A": 0.21, "Bader_charge_e": -0.44}, "emptiest_Mo_site_before_it_was_emptied": {"height_A": 1.87, "neighbours_A": {"Mo": [2.62, 2.62, 2.65, 2.65, 2.68, 2.68, 2.76, 2.88, 3.02, 3.19, 3.19, 3.25, 3.25]}, "next_atom_beyond_those_A": 4.24, "Voronoi_volume_A3": 15.7}, "nearest_atom_to_that_site_now_A": 2.18, "Zn_to_that_A": 2.47, "over_the_lowest_form_eV": {"r²SCAN": 0.52}}, {"form": "D", "Zn": {"height_A": 1.91, "neighbours_A": {"Mo": [2.52, 2.56, 2.57, 2.63, 2.63, 2.71, 2.8, 2.85, 2.92]}, "next_atom_beyond_those_A": 3.26, "Voronoi_volume_A3": 15.7, "from_the_nearest_Mo_site_A": 0.21, "Bader_charge_e": -0.42}, "emptiest_Mo_site_before_it_was_emptied": {"height_A": 0.49, "neighbours_A": {"Mo": [2.55, 2.56, 2.62, 2.63, 2.63, 2.65, 2.65, 2.83, 2.92, 3.11, 3.11]}, "next_atom_beyond_those_A": 4.13, "Voronoi_volume_A3": 14.7}, "nearest_atom_to_that_site_now_A": 2.3, "Zn_to_that_A": 2.52, "host_atoms_well_off_their_sites": 1, "over_the_lowest_form_eV": {"r²SCAN": 0.54}}, {"form": "E", "Zn": {"height_A": 0.9, "neighbours_A": {"Mo": [2.56, 2.62, 2.67, 2.7, 2.77, 2.77, 2.83, 2.96, 3.06, 3.1]}, "next_atom_beyond_those_A": 3.5, "Voronoi_volume_A3": 16.6, "from_the_nearest_Mo_site_A": 0.54, "Bader_charge_e": -0.32}, "emptiest_Mo_site_before_it_was_emptied": {"height_A": 0.89, "neighbours_A": {"Mo": [2.59, 2.62, 2.63, 2.63, 2.64, 2.64, 2.76, 2.81, 2.97, 3.21, 3.21]}, "next_atom_beyond_those_A": 3.73, "Voronoi_volume_A3": 15.7}, "nearest_atom_to_that_site_now_A": 1.88, "Zn_to_that_A": 3.64, "host_atoms_well_off_their_sites": 1, "over_the_lowest_form_eV": {"r²SCAN": 1.03}}, {"form": "F", "Zn": {"height_A": 0.61, "neighbours_A": {"Mo": [2.44, 2.47, 2.47, 2.55, 2.55, 2.64, 2.65, 2.68, 2.96, 2.96]}, "next_atom_beyond_those_A": 4.03, "Voronoi_volume_A3": 13.4, "from_the_nearest_Mo_site_A": 0.14, "Bader_charge_e": -0.57}, "emptiest_Mo_site_before_it_was_emptied": {"height_A": 2.27, "neighbours_A": {"Mo": [2.64, 2.64, 2.64, 2.68, 2.71, 2.71, 2.83, 2.92, 3.07, 3.17, 3.17, 3.19, 3.19]}, "next_atom_beyond_those_A": 3.83, "Voronoi_volume_A3": 16.2}, "nearest_atom_to_that_site_now_A": 1.77, "Zn_to_that_A": 2.92, "host_atoms_well_off_their_sites": 2, "over_the_lowest_form_eV": {"r²SCAN": 1.1}}, {"form": "G", "Zn": {"height_A": 0.52, "neighbours_A": {"Mo": [2.6, 2.6, 2.61, 2.61, 2.62, 2.62, 2.63, 2.74, 2.74, 3.04, 3.04]}, "next_atom_beyond_those_A": 4.11, "Voronoi_volume_A3": 14.2, "from_the_nearest_Mo_site_A": 0.06, "Bader_charge_e": -0.45}, "emptiest_Mo_site_before_it_was_emptied": {"height_A": 1.03, "neighbours_A": {"Mo": [2.62, 2.68, 2.76, 2.76, 2.93, 3.09, 3.13, 3.13, 3.25, 3.25, 3.26]}, "next_atom_beyond_those_A": 3.46, "Voronoi_volume_A3": 19.6}, "nearest_atom_to_that_site_now_A": 2.46, "Zn_to_that_A": 4.38, "over_the_lowest_form_eV": {"r²SCAN": 1.43}}, {"form": "H", "Zn": {"height_A": 0.29, "neighbours_A": {"Mo": [2.54, 2.6, 2.6, 2.68, 2.73, 2.73, 2.84, 2.89, 2.9, 3.03]}, "next_atom_beyond_those_A": 3.82, "Voronoi_volume_A3": 17.3, "from_the_nearest_Mo_site_A": 0.39, "Bader_charge_e": -0.3}, "emptiest_Mo_site_before_it_was_emptied": {"height_A": 1.06, "neighbours_A": {"Mo": [2.56, 2.7, 2.73, 2.73, 2.78, 2.78, 2.92, 3.07, 3.07, 3.09, 3.21, 3.21, 3.24, 3.27]}, "next_atom_beyond_those_A": 4.38, "Voronoi_volume_A3": 16.5}, "nearest_atom_to_that_site_now_A": 2.17, "Zn_to_that_A": 2.17, "over_the_lowest_form_eV": {"r²SCAN": 1.76}}, {"form": "I", "Zn": {"height_A": 1.55, "neighbours_A": {"Mo": [2.66, 2.72, 2.73, 2.77, 2.79, 2.79, 2.84, 3.02, 3.16, 3.17, 3.19]}, "next_atom_beyond_those_A": 3.55, "Voronoi_volume_A3": 18.0, "from_the_nearest_Mo_site_A": 0.21, "Bader_charge_e": -0.25}, "emptiest_Mo_site_before_it_was_emptied": {"height_A": 0.49, "neighbours_A": {"Mo": [2.55, 2.56, 2.62, 2.63, 2.63, 2.65, 2.65, 2.83, 2.92, 3.11, 3.11]}, "next_atom_beyond_those_A": 4.13, "Voronoi_volume_A3": 14.7}, "nearest_atom_to_that_site_now_A": 1.48, "Zn_to_that_A": 4.16, "host_atoms_well_off_their_sites": 1, "over_the_lowest_form_eV": {"r²SCAN": 1.85}}], "main_hops": [{"hop": 1, "between_forms": ["D", "C"], "atoms_that_move_A": [["Zn", 2.34]], "Zn_at_the_top": {"height_A": 1.32, "neighbours_A": {"Mo": [2.42, 2.44, 2.61, 2.67, 2.82, 2.85, 2.98]}, "next_atom_beyond_those_A": 3.13, "Voronoi_volume_A3": 16.8, "Bader_charge_e": -0.32}, "top_over_its_two_ends_eV": {"r²SCAN": [0.52, 0.53]}, "top_over_the_lowest_form_eV": {"r²SCAN": 1.06}}, {"hop": 2, "between_forms": ["F", "B"], "atoms_that_move_A": [["Mo", 1.67], ["Mo", 0.85]], "Mo_at_the_top": {"height_A": 1.73, "neighbours_A": {"Mo": [2.46, 2.65, 2.66, 2.82, 2.89, 2.98, 3.11], "Zn": [2.49]}, "next_atom_beyond_those_A": 3.48, "Voronoi_volume_A3": 17.6, "Bader_charge_e": 0.03}, "top_over_its_two_ends_eV": {"r²SCAN": [0.2, 0.89]}, "top_over_the_lowest_form_eV": {"r²SCAN": 1.3}}, {"hop": 3, "between_forms": ["I", "E"], "atoms_that_move_A": [["Zn", 2.71], ["Mo", 1.72], ["Mo", 1.17]], "Zn_at_the_top": {"height_A": 1.35, "neighbours_A": {"Mo": [2.45, 2.5, 2.56, 2.61, 2.87, 2.87, 3.0]}, "next_atom_beyond_those_A": 3.22, "Voronoi_volume_A3": 17.0, "Bader_charge_e": -0.36}, "top_over_its_two_ends_eV": {"r²SCAN": [0.4, 1.21]}, "top_over_the_lowest_form_eV": {"r²SCAN": 2.24}}, {"hop": 4, "between_forms": ["H", "G"], "atoms_that_move_A": [["Mo", 3.02]], "Mo_at_the_top": {"height_A": 0.55, "neighbours_A": {"Mo": [2.67, 2.67, 2.67, 2.67, 2.71, 2.92], "Zn": [2.85]}, "next_atom_beyond_those_A": 3.34, "Voronoi_volume_A3": 20.2, "Bader_charge_e": 0.1}, "top_over_its_two_ends_eV": {"r²SCAN": [0.6, 0.92]}, "top_over_the_lowest_form_eV": {"r²SCAN": 2.36}}], "lowest_route_along_[1-10]": {"hops_in_a_repeat": 10, "repeat_A": {"[1-10]": 4.46, "[33-1]": 0.0}, "highest_hop": 2, "migration_barrier_eV": {"r²SCAN": 1.3, "PBEsol": 1.22, "RPBE": 1.2}}, "lowest_route_along_[33-1]": {"hops_in_a_repeat": 22, "repeat_A": {"[1-10]": 0.0, "[33-1]": 6.87}, "highest_hop": 4, "migration_barrier_eV": {"r²SCAN": 2.36, "PBEsol": 2.37, "RPBE": 2.1}}}, {"defect": "Zn as an interstitial, or on a site beside an interstitial Mo atom", "searched": {"PET-MAD": {"starts": 232, "forms": 123, "paths": 1011}, "r²SCAN": {"forms": 33, "paths": 7, "further_tops_looked_at": 49}}, "forms": [{"form": "A", "Zn": {"height_A": 0.53, "neighbours_A": {"Mo": [2.61, 2.63, 2.63, 2.63, 2.64, 2.64, 2.67, 2.83, 2.86, 3.0, 3.0]}, "next_atom_beyond_those_A": 4.11, "Voronoi_volume_A3": 14.7, "from_the_nearest_Mo_site_A": 0.08, "Bader_charge_e": -0.43}, "Mo_atom_farthest_off_a_site": {"height_A": 0.54, "neighbours_A": {"Mo": [2.46, 2.54, 2.55, 2.55, 2.73, 2.79, 2.82, 3.08, 3.09]}, "next_atom_beyond_those_A": 3.25, "Voronoi_volume_A3": 16.1, "from_the_nearest_Mo_site_A": 1.33}, "Zn_to_that_A": 4.11, "host_atoms_well_off_their_sites": 3, "over_the_lowest_form_eV": {"r²SCAN": 0.0}}, {"form": "B", "Zn": {"height_A": 1.0, "neighbours_A": {"Mo": [2.51, 2.55, 2.55, 2.56, 2.56, 2.67, 2.74, 3.0]}, "next_atom_beyond_those_A": 3.33, "Voronoi_volume_A3": 15.7, "from_the_nearest_Mo_site_A": 1.69, "Bader_charge_e": -0.41}, "host_atoms_well_off_their_sites": 1, "over_the_lowest_form_eV": {"r²SCAN": 0.34}}, {"form": "C", "Zn": {"height_A": 0.41, "neighbours_A": {"Mo": [2.41, 2.48, 2.52, 2.54, 2.56, 2.56, 2.58, 3.07, 3.07]}, "next_atom_beyond_those_A": 3.73, "Voronoi_volume_A3": 14.6, "from_the_nearest_Mo_site_A": 2.1, "Bader_charge_e": -0.49}, "over_the_lowest_form_eV": {"r²SCAN": 0.43}}, {"form": "D", "Zn": {"height_A": 0.86, "neighbours_A": {"Mo": [2.39, 2.45, 2.55, 2.55, 2.57, 2.59, 2.6, 3.03, 3.03]}, "next_atom_beyond_those_A": 3.63, "Voronoi_volume_A3": 14.7, "from_the_nearest_Mo_site_A": 1.91, "Bader_charge_e": -0.48}, "over_the_lowest_form_eV": {"r²SCAN": 0.51}}, {"form": "E", "Zn": {"height_A": 0.56, "neighbours_A": {"Mo": [2.6, 2.73, 2.74, 2.74, 2.76, 2.88, 2.88, 2.88, 2.96, 3.0, 3.03, 3.08, 3.29, 3.33]}, "next_atom_beyond_those_A": 4.27, "Voronoi_volume_A3": 16.1, "from_the_nearest_Mo_site_A": 0.18, "Bader_charge_e": -0.17}, "Mo_atom_farthest_off_a_site": {"height_A": 0.44, "neighbours_A": {"Mo": [2.41, 2.5, 2.6, 2.79, 2.83, 2.83, 3.0], "Zn": [2.6]}, "next_atom_beyond_those_A": 3.15, "Voronoi_volume_A3": 16.0, "from_the_nearest_Mo_site_A": 1.35}, "Zn_to_that_A": 2.6, "host_atoms_well_off_their_sites": 2, "over_the_lowest_form_eV": {"r²SCAN": 0.82}}], "main_hops": [{"hop": 1, "between_forms": ["B", "C"], "atoms_that_move_A": [["Zn", 2.07], ["Mo", 1.43]], "Zn_at_the_top": {"height_A": 0.29, "neighbours_A": {"Mo": [2.35, 2.37]}, "next_atom_beyond_those_A": 2.62, "Voronoi_volume_A3": 15.7, "Bader_charge_e": -0.33}, "top_over_its_two_ends_eV": {"r²SCAN": [0.62, 0.54]}, "top_over_the_lowest_form_eV": {"r²SCAN": 0.97}}, {"hop": 2, "between_forms": ["E", "D"], "atoms_that_move_A": [["Zn", 3.61], ["Mo", 2.5], ["Mo", 1.35]], "Zn_at_the_top": {"height_A": 0.28, "neighbours_A": {"Mo": [2.43, 2.44, 2.69, 2.69, 2.72, 2.85, 2.87, 3.03]}, "next_atom_beyond_those_A": 3.1, "Voronoi_volume_A3": 16.6, "Bader_charge_e": -0.36}, "top_over_its_two_ends_eV": {"r²SCAN": [2.8, 3.11]}, "top_over_the_lowest_form_eV": {"r²SCAN": 3.62}}], "lowest_route_along_[1-10]": {"hops_in_a_repeat": 3, "repeat_A": {"[1-10]": 4.46, "[33-1]": 0.0}, "highest_hop": 1, "migration_barrier_eV": {"r²SCAN": 0.97, "PBEsol": 1.04, "RPBE": 0.96}}, "lowest_route_along_[33-1]": {"hops_in_a_repeat": 9, "repeat_A": {"[1-10]": 4.46, "[33-1]": 6.87}, "highest_hop": 2, "migration_barrier_eV": {"r²SCAN": 3.62, "PBEsol": 3.64, "RPBE": 3.4}}}], "result": {"in the perfect crystal": {"carried_in_r²SCAN_by": "Zn in place of Mo, with one Mo vacancy", "activation_energy_eV": {"r²SCAN": 4.35, "PBEsol": 4.18, "RPBE": 3.92}}, "along [1-10]": {"carried_in_r²SCAN_by": "Zn as an interstitial, or on a site beside an interstitial Mo atom", "activation_energy_eV": {"r²SCAN": 1.36, "PBEsol": 1.36, "RPBE": 1.24}}, "along [33-1]": {"carried_in_r²SCAN_by": "Zn in place of Mo, with one Mo vacancy", "activation_energy_eV": {"r²SCAN": 3.14, "PBEsol": 3.13, "RPBE": 2.84}}, "segregation_energy_eV_negative_if_bound": {"r²SCAN": -1.02, "PBEsol": -0.96, "RPBE": -0.83}, "easiest_top_over_the_lowest_state_in_the_perfect_crystal_eV": {"r²SCAN": 0.33, "PBEsol": 0.39, "RPBE": 0.41}, "easiest_direction_less_the_perfect_crystal_eV": {"r²SCAN": -3.0, "PBEsol": -2.82, "RPBE": -2.67}, "agreement": "The methods agree on the sign. In r²SCAN, PBEsol and RPBE the activation energy is lower along the boundary. They span 0.33 eV, or 11% of the largest.", "with_the_segregation_energy_counted": {"about": "That difference plus the segregation energy is the change in the activation energy of the flux of Zn, while it's dilute and in equilibrium with the perfect crystal. A strongly bound one soon fills its sites, and then gains less.", "easiest_direction_less_the_perfect_crystal_eV": {"r²SCAN": -4.02, "PBEsol": -3.78, "RPBE": -3.51}, "agreement": "The methods agree on the sign. In r²SCAN, PBEsol and RPBE that flux has a lower activation energy along the boundary. They span 0.51 eV, or 13% of the largest."}, "log10_rates": {"about": "The common logarithm of (kT/h) exp(−E/kT), per second, with that activation energy as E. The prefactor is assumed, and entropies and correlation are left out, so it may be off by a few powers of ten.", "at_100_C": {"easiest direction": {"r²SCAN": -5.5, "PBEsol": -5.5, "RPBE": -3.9, "spread": 1.6}, "perfect crystal": {"r²SCAN": -45.9, "PBEsol": -43.6, "RPBE": -40.1, "spread": 5.8}}, "at_400_C": {"easiest direction": {"r²SCAN": 3.0, "PBEsol": 3.0, "RPBE": 3.9, "spread": 0.9}, "perfect crystal": {"r²SCAN": -19.4, "PBEsol": -18.1, "RPBE": -16.2, "spread": 3.2}}}}, "structures": {"of": "Zn as an interstitial, or on a site beside an interstitial Mo atom, at the boundary, relaxed in r²SCAN", "cell_A": [[4.4559, 6.867, 0.0], [-4.4559, 6.867, 0.0], [0.0, 0.0, 28.1964]], "boundary_at_z_A": 14.1, "symbols": "Mo Mo Mo Mo Mo Mo Mo Mo Mo Mo Mo Mo Mo Mo Mo Mo Mo Mo Mo Mo Mo Mo Mo Mo Mo Mo Mo Mo Mo Mo Mo Mo Mo Mo Mo Mo Mo Mo Mo Mo Mo Mo Mo Mo Mo Mo Mo Mo Mo Mo Mo Mo Mo Mo Mo Mo Mo Mo Mo Mo Mo Mo Mo Mo Mo Mo Mo Mo Mo Mo Mo Mo Mo Mo Mo Mo Mo Mo Mo Mo Mo Mo Mo Mo Mo Mo Mo Mo Mo Mo Mo Mo Mo Mo Mo Mo Mo Mo Mo Mo Mo Mo Mo Mo Mo Mo Mo Mo Zn", "lowest_form_A": [[1.11, 2.81, 0.49], [3.34, 4.98, 0.5], [1.11, 0.24, 1.03], [3.34, 2.45, 1.87], [3.34, 0.03, 26.59], [1.11, 4.84, 27.13], [3.34, 2.54, 27.31], [1.11, 9.68, 0.49], [3.34, 11.85, 0.5], [1.11, 7.11, 1.03], [3.34, 9.32, 1.87], [3.34, 6.89, 26.59], [1.11, 11.71, 27.13], [3.34, 9.41, 27.31], [1.12, 4.7, 2.19], [3.34, 6.81, 2.63], [1.11, 2.09, 3.31], [3.34, 4.3, 3.72], [1.11, 6.46, 4.21], [3.34, 1.75, 4.79], [1.12, 3.94, 5.26], [3.34, 6.11, 5.74], [1.12, 1.4, 6.3], [3.34, 3.58, 6.79], [1.11, 5.74, 7.29], [3.34, 1.04, 7.82], [1.11, 3.22, 8.32], [3.34, 5.39, 8.81], [1.12, 0.69, 9.34], [3.34, 2.87, 9.86], [1.11, 5.03, 10.31], [3.34, 0.34, 10.87], [1.12, 2.5, 11.39], [3.34, 4.75, 11.83], [0.99, 6.87, 12.38], [3.34, 2.12, 12.95], [1.09, 4.32, 13.23], [0.12, -0.33, 14.64], [2.11, 6.54, 14.65], [1.08, 4.35, 16.04], [3.34, 2.12, 16.28], [1.25, 0.04, 16.89], [3.34, 4.79, 17.42], [1.12, 2.54, 17.87], [3.34, 0.39, 18.4], [1.11, 5.08, 18.95], [3.34, 2.93, 19.39], [1.12, 0.75, 19.92], [3.34, 5.45, 20.43], [1.11, 3.29, 20.94], [3.34, 1.11, 21.43], [1.11, 5.82, 21.99], [3.34, 3.65, 22.46], [1.11, 1.48, 22.96], [3.34, 6.18, 23.49], [1.12, 4.02, 24.01], [3.34, 1.82, 24.44], [1.11, 6.55, 25.06], [3.34, 4.41, 25.52], [1.11, 2.17, 25.94], [1.12, 11.57, 2.19], [3.34, 13.68, 2.63], [1.12, 8.95, 3.31], [3.34, 11.17, 3.72], [1.11, 13.32, 4.21], [3.34, 8.62, 4.79], [1.11, 10.8, 5.26], [3.34, 12.97, 5.75], [1.11, 8.26, 6.3], [3.34, 10.44, 6.79], [1.11, 12.61, 7.29], [3.34, 7.9, 7.82], [1.12, 10.08, 8.32], [3.34, 12.25, 8.83], [1.11, 7.56, 9.34], [3.34, 9.72, 9.85], [1.12, 11.9, 10.31], [3.34, 7.2, 10.88], [1.11, 9.36, 11.39], [3.34, 11.52, 11.88], [1.24, 13.74, 12.38], [3.34, 8.82, 12.97], [1.14, 11.19, 13.23], [3.34, 4.1, 14.64], [1.09, 8.88, 14.64], [3.34, 13.5, 14.26], [1.15, 11.22, 16.04], [3.34, 8.84, 16.28], [0.98, 6.9, 16.89], [3.34, 11.58, 17.4], [1.11, 9.41, 17.87], [3.34, 7.24, 18.37], [1.12, 11.95, 18.95], [3.34, 9.77, 19.4], [1.11, 7.62, 19.92], [3.34, 12.3, 20.43], [1.12, 10.15, 20.94], [3.34, 7.97, 21.42], [1.11, 12.69, 21.99], [3.34, 10.51, 22.46], [1.11, 8.35, 22.96], [3.34, 13.05, 23.49], [1.11, 10.89, 24.01], [3.34, 8.69, 24.44], [1.11, 13.42, 25.06], [3.34, 11.28, 25.53], [1.11, 9.04, 25.94], [1.14, 2.01, 14.64], [3.34, 10.86, 14.63]], "top_of_the_easiest_route_A": [[1.11, 2.81, 0.49], [3.34, 4.98, 0.5], [1.11, 0.24, 1.03], [3.34, 2.45, 1.87], [3.34, 0.03, 26.59], [1.11, 4.84, 27.13], [3.34, 2.54, 27.31], [1.11, 9.68, 0.49], [3.34, 11.85, 0.5], [1.11, 7.11, 1.03], [3.34, 9.32, 1.87], [3.34, 6.89, 26.59], [1.11, 11.71, 27.13], [3.34, 9.41, 27.31], [1.14, 4.7, 2.19], [3.37, 6.8, 2.62], [1.15, 2.07, 3.3], [3.38, 4.28, 3.72], [1.17, 6.43, 4.2], [3.4, 1.72, 4.78], [1.18, 3.9, 5.25], [3.42, 6.07, 5.72], [1.2, 1.35, 6.28], [3.43, 3.52, 6.77], [1.21, 5.69, 7.26], [3.45, 0.97, 7.81], [1.23, 3.15, 8.3], [3.47, 5.31, 8.77], [1.26, 0.61, 9.32], [3.47, 2.77, 9.84], [1.25, 4.96, 10.26], [3.49, 0.24, 10.9], [1.24, 2.36, 11.38], [3.5, 4.59, 11.75], [3.45, 1.98, 13.0], [1.21, 4.18, 13.14], [3.3, 4.09, 14.57], [1.07, 1.89, 14.6], [3.25, 6.65, 15.19], [1.0, 4.49, 15.95], [3.2, 2.23, 16.37], [0.87, 0.1, 16.94], [3.2, 4.8, 17.44], [0.97, 2.63, 17.88], [3.21, 0.46, 18.43], [0.98, 5.16, 18.94], [3.22, 2.97, 19.43], [1.0, 0.8, 19.94], [3.23, 5.5, 20.45], [1.02, 3.33, 20.95], [3.25, 1.16, 21.46], [1.03, 5.87, 21.99], [3.26, 3.69, 22.48], [1.04, 1.52, 22.97], [3.28, 6.21, 23.5], [1.06, 4.05, 24.02], [3.3, 1.84, 24.45], [1.08, 6.57, 25.06], [3.31, 4.43, 25.54], [1.09, 2.19, 25.94], [1.14, 11.56, 2.19], [3.37, 13.66, 2.62], [1.15, 8.93, 3.3], [3.38, 11.15, 3.72], [1.17, 13.3, 4.2], [3.4, 8.59, 4.77], [1.18, 10.77, 5.25], [3.42, 12.94, 5.73], [1.2, 8.22, 6.27], [3.43, 10.39, 6.78], [1.21, 12.56, 7.27], [3.45, 7.85, 7.79], [1.23, 10.02, 8.3], [3.46, 12.19, 8.79], [1.24, 7.49, 9.28], [3.48, 9.65, 9.84], [1.25, 11.83, 10.29], [3.55, 7.12, 10.8], [1.25, 9.26, 11.36], [3.46, 11.48, 11.78], [1.23, 13.66, 12.48], [3.41, 8.84, 13.06], [1.17, 11.12, 13.2], [3.29, 10.93, 14.59], [1.04, 8.77, 14.68], [2.76, 13.54, 15.5], [0.97, 11.27, 16.02], [3.22, 9.07, 16.33], [0.97, 6.96, 16.79], [3.2, 11.67, 17.47], [0.98, 9.46, 17.89], [3.18, 7.31, 18.39], [0.98, 12.0, 18.97], [3.22, 9.83, 19.42], [1.0, 7.66, 19.91], [3.24, 12.37, 20.46], [1.02, 10.19, 20.96], [3.25, 8.02, 21.44], [1.03, 12.73, 22.0], [3.27, 10.56, 22.48], [1.05, 8.38, 22.97], [3.28, 13.08, 23.5], [1.06, 10.92, 24.02], [3.3, 8.71, 24.45], [1.08, 13.44, 25.07], [3.31, 11.3, 25.54], [1.09, 9.06, 25.94], [1.58, 6.82, 12.2], [-0.09, 6.36, 13.81]]}, "notes_on_the_results": {"doubts": ["For Zn in place of Mo, with one Mo vacancy, at the boundary: in this narrow cell it can travel through its periodic image, by a closed row of displaced atoms or by leaving a part of itself behind, which is no lone defect's route. Such forms, and the hops whose proposed paths do so, were set aside. ", "For Zn as an interstitial, or on a site beside an interstitial Mo atom, at the boundary: at its highest point along [33-1] the two sides have sheared by 0.7 Å, which one defect couldn't do to a wide boundary, so that barrier may depend on the cell's width.", "For Zn as an interstitial, or on a site beside an interstitial Mo atom, at the boundary: its highest hop along [33-1] moves 3 atoms at once, by 7.5 Å in all, in a cell only 8.2 Å wide, so its barrier may depend on that width."]}, "run_times": ["search for forms and paths on the learned potential PET-MAD, 48 runs (107 to 129 atoms): 2 to 3,545 s each on 8 vCPUs (AMD EPYC, AMD EPYC 9755, Intel Xeon).", "search for forms and paths on the learned potential PET-MAD, 4 runs (107 to 109 atoms): 28 to 7,147 s each on 16 vCPUs (AMD EPYC 9755, Intel Xeon 6975P-C).", "force constants on the learned potential PET-MAD, from which DFT's optimiser starts, 36 runs (107 to 109 atoms): 31 to 314 s each on 8 vCPUs (AMD EPYC 9755).", "r²SCAN relaxations of forms, paths and saddles in the DFT code, 49 runs (107 to 109 atoms): 10 to 251 s each on one H100.", "r²SCAN single point, with a search for lower electronic states, in the DFT code, 26 runs (107 to 128 atoms): 32 to 50 s each on one H100.", "PBEsol stresses of the perfect crystal, for its lattice, in the DFT code (1 atoms): 5 s on 16 vCPUs (AMD EPYC).", "PBEsol single point, with a search for lower electronic states, in the DFT code, 8 runs (107 to 109 atoms): 428 to 788 s each on 8 vCPUs (AMD EPYC 9755, Intel Xeon).", "RPBE stresses of the perfect crystal, for its lattice, in the DFT code (1 atoms): 4 s on 16 vCPUs (AMD EPYC).", "RPBE single point, with a search for lower electronic states, in the DFT code, 8 runs (107 to 109 atoms): 482 to 792 s each on 8 vCPUs (AMD EPYC, AMD EPYC 9755).", "r²SCAN single point, with a search for lower electronic states, in the DFT code (108 atoms): 41 s on one H200.", "r²SCAN relaxations of forms, paths and saddles in the DFT code, 7 runs (127 to 128 atoms): 425 to 1,130 s each on 8 vCPUs (AMD EPYC 9755).", "PBEsol single point, with a search for lower electronic states, in the DFT code, 3 runs (127 to 128 atoms): 22 to 24 s each on one H100.", "RPBE single point, with a search for lower electronic states, in the DFT code, 3 runs (127 to 128 atoms): 17 to 20 s each on one H100.", "r²SCAN single point, with a search for lower electronic states, in the DFT code (128 atoms): 265 s on 16 vCPUs (AMD EPYC).", "PBEsol single point, with a search for lower electronic states, in the DFT code (128 atoms): 143 s on 16 vCPUs (AMD EPYC).", "RPBE single point, with a search for lower electronic states, in the DFT code (128 atoms): 108 s on 16 vCPUs (AMD EPYC)."]}